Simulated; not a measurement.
{"formula": "Zr2V3Ru", "space_group": "P6_3/mmc", "property": "vacancy", "of": {"defect": "Ru vacancy", "charge": 0}, "method": {"name": "r²SCAN supercell, relaxed in a fixed cell", "program": "dft", "known_error": "In 25 pure metals the vacancy's energy was 0.3 eV from the measured one on average and up to 1.1 eV off; no alloy or metallic compound was checked, and of magnetic compounds only two oxides, whose O vacancies were 0.3 and 0.9 eV too high."}, "notes": ["It is in an antiferromagnetic supercell of 48 atoms that repeats every 9.7 Å.", "In the compound the chemical potential of Ru is at most its element's, and wherever it is lower, the vacancy costs less by as much.", "The remaining notes are on the crystal's structure and ground state.", "A real form can lie above another if it is made at high pressure or temperature. DFT can also misrank two forms, as r²SCAN puts rutile above anatase, and hcp Co above bcc."], "caution": "The crystal's structure or ground state is in some doubt; see the notes after the results.", "values": {"formation_energy_with_its_atom_put_in_its_element_eV": 4.44, "the_same_with_no_atom_moved_eV": 4.6, "element_as": "hcp Ru (space group P6_3/mmc)", "change_of_net_moment_muB": 2.2}, "structure": {"cell": {"a": 5.286, "c": 8.177}, "sites": [["Zr", "4f", "1/3", "2/3", 0.0597], ["V", "6h", 0.8314, 0.6628, 0.25], ["Ru", "2a", 0, 0, 0]], "relaxed_in": "r²SCAN", "starting_structure": "a calculated one from the Materials Project"}, "ground_state": {"method": "r²SCAN", "program": "dft", "energy_above_hull_meV_per_atom": 11, "magnetic_order": "antiferromagnetic", "kind_of_order_is_decided_in_this_method": false}, "notes_on_the_results": {"notes": ["Relaxing moves the nearest atoms: 6 V by 0.07 Å inwards on average.", "A learned potential (PET-OMat) gave DFT its first guess. It also pushed the atoms around this vacancy to look for other minima, and the lowest that it reached in that way led DFT to a higher form. Also relaxed: the same site from a pushed guess, 0.04 eV higher (its largest move is V's 0.14 Å).", "The remaining notes are on the crystal's structure and ground state.", "The crystal lies 11 meV per atom above another structure of this formula, one built by analogy with a form of Zr₂V₃Fe, in space group R-3m.", "The magnetic order is undecided, since the lowest states are too close to rank with confidence. DFT often gives a metal weak moments that the real one lacks, so this one's may not be real."]}, "run_times": {"this_property": ["The learned potential PET-OMat, relaxations of a supercell with a vacancy (47 atoms, 1 defect position): 46 s on 16 vCPUs (AMD EPYC).", "r²SCAN relaxation in a fixed cell, 3 runs (3×3×3 k-mesh, spin-polarised): from 1.7 min (47 atoms, 5 steps) to 8.3 min (47 atoms, 12 steps) on 16 vCPUs (AMD EPYC), summing to 13 min.", "r²SCAN single point, 4 runs (spin-polarised): from 51 s (12 atoms, 768 k-points) to 12 min (47 atoms, 192 k-points) on 16 vCPUs (AMD EPYC), summing to 20 min.", "r²SCAN single point (12 atoms, 108 k-points, spin-polarised): 72 s on 4 vCPUs (AMD EPYC).", "Together these used 9.0 vCPU-hours.", "Its runs, timed or not, include those on the perfect crystal, but not any shared ones behind its element's energy."]}}